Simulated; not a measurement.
{"formula": "C21H21NO", "space_group": "P1", "property": "effective masses", "method": {"name": "r²SCAN+rVV10 without spin–orbit coupling or phonons, as the bare bands' conductivity masses, averaged over each edge's carriers at 300 K", "program": "The DFT code and BoltzTraP2 26.3.1"}, "notes": ["A carrier's mass is the harmonic mean over directions.", "The distance to the next band is the least at one k-point, among the states within 0.1 eV of the edge.", "Values are capped at 50 mₑ. A heavier mass is only rough, and the interpolation's noise can make it far too light.", "Coordinates of k are in the reciprocal axes of the conventional cell.", "The remaining notes are on the crystal's structure and ground state.", "In a crystal of molecules, the gap in r²SCAN+rVV10 was typically 35 to 45% narrower than by G₀W₀ in our tests."], "caution": "The crystal's structure or ground state is in some doubt; see the notes after the results.", "structure": {"cell": {"a": 5.475, "b": 7.866, "c": 9.443, "alpha": 82.49, "beta": 76.65, "gamma": 80.11}, "sites": [["C", "1a", 0, 0, 0], ["C", "1a", 0.0979, 0.46, 0.7825], ["C", "1a", 0.1636, 0.0988, 0.3084], ["C", "1a", 0.1549, 0.4185, 0.3084], ["C", "1a", 0.2035, 0.6699, 0.1122], ["C", "1a", 0.2617, 0.9397, 0.4026], ["C", "1a", 0.2556, 0.9359, 0.952], ["C", "1a", 0.3111, 0.4956, 0.1685], ["C", "1a", 0.3554, 0.7736, 0.008], ["C", "1a", 0.4157, 0.1961, 0.4438], ["C", "1a", 0.4459, 0.0028, 0.4783], ["C", "1a", 0.5305, 0.4086, 0.1017], ["C", "1a", 0.5352, 0.3107, 0.4927], ["C", "1a", 0.6942, 0.259, 0.596], ["C", "1a", 0.7041, 0.5741, 0.6358], ["C", "1a", 0.7964, 0.3968, 0.6515], ["C", "1a", 0.8087, 0.6927, 0.692], ["C", "1a", 0.8484, 0.901, 0.1055], ["C", "1a", 0.9948, 0.3424, 0.7248], ["C", "1a", 0.948, 0.7382, 0.1613], ["C", "1a", 1.0052, 0.6359, 0.7657], ["H", "1a", 0.0849, 0.7292, 0.8097], ["H", "1a", 0.1043, 0.8946, 0.4838], ["H", "1a", 0.1331, 0.5016, 0.3965], ["H", "1a", 0.2409, 0.0922, 0.1912], ["H", "1a", 0.2524, 0.4155, 0.8388], ["H", "1a", 0.4033, -0.0286, 0.5967], ["H", "1a", 0.3542, 0.8335, 0.3363], ["H", "1a", 0.3795, 0.0124, 0.8714], ["H", "1a", 0.4974, 0.4467, 0.4554], ["H", "1a", 0.555, 0.7272, 0.9709], ["H", "1a", 0.6034, 0.2821, 0.1484], ["H", "1a", 0.6441, 0.9466, 0.4412], ["H", "1a", 0.5465, 0.6205, 0.5825], ["H", "1a", 0.6422, 0.4591, -0.0005], ["H", "1a", 0.6495, 0.9498, 0.1436], ["H", "1a", 0.7385, 0.83, 0.6796], ["H", "1a", 0.8223, 0.6639, 0.242], ["H", "1a", 0.9568, 0.122, 0.325], ["H", "1a", 1.0671, 0.2053, 0.7332], ["H", "1a", 0.9199, 0.1261, 0.9566], ["H", "1a", 0.9628, 0.4167, 0.2938], ["O", "1a", 0.7545, 0.1054, 0.6427], ["N", "1a", 0.2481, 0.2432, 0.3573]], "relaxed_in": "r²SCAN+rVV10", "starting_structure": "a measured one from the Crystallography Open Database"}, "values": {"electron_mass_mₑ": 6.2, "electron_masses_by_direction_mₑ": {"at 6° from the normal to the bc plane": 3.0, "at 6° from c": 10, "at 6° from the normal to the ac plane": 20}, "electron_density_of_states_mass_mₑ": 9.0, "effective_density_of_conduction_states_at_300_K_per_cm3": 6.8e+20, "conduction_bottom_at": "zone-boundary point k = (0.5, 0, 0.5)", "distance_to_the_next_conduction_band_eV": 0.06, "hole_mass_mₑ": 9.7, "hole_masses_by_direction_mₑ": {"along a": 3.6, "at 9° from the normal to the ab plane": "over 50", "at 3° from the normal to the ac plane": "over 50"}, "hole_density_of_states_mass_mₑ": 9.4, "effective_density_of_valence_states_at_300_K_per_cm3": 7.3e+20, "valence_top_at": "zone-boundary point k = (0, 0.5, 0)", "distance_to_the_next_valence_band_eV": 0.39}, "ground_state": {"method": "r²SCAN+rVV10", "program": "dft", "energy_above_hull_meV_per_atom": 168, "magnetic_order": "none"}, "notes_on_the_results": {"notes": ["Holes, whose edge lies at the zone-boundary point k = (0, 0.5, 0): 3.56 mₑ along a, 57 at 9° from the normal to the ab plane and 88 at 3° from the normal to the ac plane, with a harmonic mean of 9.69. Their density-of-states mass, with all bands and valleys, is 9.42 mₑ. At the edge's own wavevector, the next band lies 0.53 eV lower. Among the states within 0.1 eV of the edge, that vertical distance falls to about 0.39 eV.", "The remaining notes are on the crystal's structure and ground state.", "The crystal's relaxation moved far from the starting structure.", "Its volume ends 9% smaller than in the measured structure from which it began. The calculation leaves out thermal and zero-point expansion."], "on_the_method": {"known_error": "We have no test on crystals of molecules or on bands as narrow as its electrons' and holes', whose masses depend strongly on the functional, and whose real carriers often hop as small polarons."}}, "run_times": {"this_property": ["r²SCAN+rVV10 single point with band energies, 5 runs (44 atoms, 32 k-points): from 11 s (bands at 1 k-point) to 33 s (bands at 303 k-points) on 16 vCPUs, summing to 2.1 min.", "BoltzTraP2, band interpolation and Boltzmann transport (44 atoms, 4 bands, 345 irreducible k-points): 2 s on 4 vCPUs (Intel Xeon).", "Together these used 33 vCPU-minutes."]}}